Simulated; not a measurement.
{"film": "amorphous InGaZnO₄ of low density (5.24 g/cm³)", "defect": "an oxygen vacancy", "method": "Plane-wave PAW DFT in VASP 6.6.1, with the potentials In_d, Ga_d_GW, Zn, O and H, at 450 eV, in a periodic amorphous cell of about 72 metal atoms, made self-consistent at the one k-point (¼, ¼, ¼). Each run begins with a rough one in PBEsol, which in a charged cell gives a BRMIX warning, as it starts from neutral atoms. Every run is a single point at a structure that r²SCAN relaxed in our DFT code, in a cell that a learned potential had quenched. A defect's structure is a minimum from a search about one site. It needn't be the lowest there, nor its charge the stable one. The cell has one defect for about 100 O, and a uniform background cancels any charge. Its O are matched to the perfect film's by the least movement, which also names any vacant site, and a distance from the defect is from the nearest of that site and its H. r²SCAN and LAK are meta-GGAs, and HSE06 is a screened hybrid. A hyperfine coupling, as ESR or ENDOR sees it, is between the cell's one unpaired electron and a nucleus, with the atoms at rest, scalar relativity and no spin–orbit coupling. It has an isotropic (Fermi contact) part and a dipolar one, and its principal values include both. The core's polarisation is included for O, and left out for the metals. The nuclear g-factors are 5.586 for ¹H, −0.758 for ¹⁷O, 1.231 for ¹¹⁵In, 1.344 for ⁶⁹Ga and 0.350 for ⁶⁷Zn, from PySCF's table. An atom's spin is that within its own sphere, so the atoms' spins add up to less than one, and H's small sphere holds only about 37% of a neutral H atom's. The spread is the share of the atoms over which the spin lies, by the participation ratio of their spins' sizes. The pattern's standard deviation is that in field of all the ESR lines together, resolved splittings included, from the couplings of all the cell's In, Ga and H, taken as those isotopes, over all directions, at a g of 2 and in a much greater field. It isn't one line's width, and where one nucleus gives most of it, ESR may see separate lines. In, Ga and Zn count as bonded to O within 2.65, 2.35 and 2.5 Å, and to H within 2.45, 2.2 and 2.25, and H to O within 1.3.", "film's_making": "The film is modelled by 8 cubic, periodic and stoichiometric cells of 168 atoms, with no surface and no hydrogen of their own. A learned potential cooled each from a melt, at 10 K/ps from 1,900 to 700 K, in a swollen box that it then released, which left it less dense, with wider voids. r²SCAN relaxed the cells to zero pressure, though a cube keeps a shear stress of about 1 GPa, and aged them: it put a vacancy (neutral, and +2) or a proton at each O, or a hydride beside each metal atom, relaxed, undid that and relaxed again, and kept any form that was over 0.04 eV lower with no O–O or metal–metal bond. A wider search can still find lower ones. A sputtered or ALD film isn't made so, and its structure may differ.", "known_errors": "Such a form is almost never the stable one, and many sites have none. Of about 2,100, 99% lay over the mean of the two neighbouring charges in HSE06, and a neutral H atom by 1.7 to 3.2 eV. In eight small radicals in r²SCAN, each element's largest principal values were on average within 3% of those of PySCF with all electrons. In another, whose spin lies in a p orbital of O, r²SCAN's isotropic part there was 50% too large, and HSE06's 4%. At a Zn with spin in its d shell, the core's term that is left out can exceed the isotropic coupling. In six defects' cells in r²SCAN, four k-points moved the largest isotropic coupling by at most 3%, though in three the gap closed, so a larger cell, which wasn't tried, might not hold the electron so. LAK's and HSE06's values are at r²SCAN's structure, and would differ at their own. No second code has repeated a film.", "lab_check": "Against the largest principal values at ten nuclei, of interstitial Zn in ZnSe, H in CaF₂, muonium in MgO and the radicals ZnH, GaO and InO, HSE06's median miss was 5%, with eight within 30%, which passes our bars of 15% and three quarters. r²SCAN's was 5%, and LAK's 6%. But the only Ga and In among them, in GaO and InO, were 46 and 68% too small in HSE06, 30 and 44% in r²SCAN, and 10 and 12% in LAK. We found no measured coupling of a vacancy, or in a film.", "series": "Hyperfine couplings: oxygen vacancies in amorphous InGaZnO₄ of low density (5.24 g/cm³)", "cell": {"name": "cell 1, site 128", "atoms_with_no_defect": "In24 Ga24 Zn24 O96", "side_Å": 13.43, "film's_density_g/cm³": 5.24}, "charge": "+1", "metals_about_the_vacant_site_in_the_perfect_film": "GaZn2", "atoms_within_4_Å_of_the_defect_or_described_below,_by_their_numbers_in_this_cell,_xyz_in_Å": "the vacant site: 0.00 0.00 0.00; Ga 46: -0.44 1.19 0.83; Zn 70: 0.54 -1.40 1.01; O 152: -1.01 1.44 -0.88; Zn 55: -0.09 0.23 -2.06; O 83: 0.19 -1.68 -1.76; O 98: 1.04 2.20 1.21; O 131: -0.01 -0.90 2.91; O 126: -1.66 1.48 2.16; O 92: -0.16 -3.23 0.72; O 86: 2.38 -2.04 1.12; O 129: 1.98 0.28 -2.73; Zn 50: -1.04 -3.06 -1.13; Ga 27: 1.75 -1.65 -2.66; O 78: 3.52 0.57 0.60; Ga 42: 2.63 1.84 2.05; O 138: -1.21 0.78 -3.54; O 104: -2.72 -2.32 1.41; In 15: 3.66 0.22 -1.44; In 21: -2.88 3.12 2.86; In 16: -2.49 2.00 -2.47", "electrons": "one more than O²⁻, OH⁻, H⁻ and H₂ need", "spin's_spread": {"r²SCAN": 0.047, "LAK": 0.047, "HSE06": 0.04}, "atom_with_the_most_spin_in_its_sphere": {"r²SCAN": "Ga 46", "LAK": "Ga 46", "HSE06": "Ga 46"}, "nuclei,_which_are_any_H_and_the_atoms_with_the_most_spin_or_contact_density": [{"nucleus": "⁶⁹Ga of atom 46", "neighbours": "O at 1.82, 1.83 and 1.83 Å; nearest metal Zn at 2.77 Å", "from_the_defect_Å": 1.51, "in_the_perfect_film": "O at 1.82, 1.83, 1.83 and 1.85 Å; nearest metal Zn at 3.09 Å", "moved_from_there_Å": 0.37, "spin_in_s,_p_and_d": {"r²SCAN": "0.049 0.074 0.015", "LAK": "0.050 0.073 0.014", "HSE06": "0.055 0.081 0.016"}, "isotropic_coupling_MHz": {"r²SCAN": 924, "LAK": 931, "HSE06": 1007}, "principal_values_MHz": {"r²SCAN": [870, 872, 1029], "LAK": [873, 875, 1045], "HSE06": [949, 951, 1121]}}, {"nucleus": "⁶⁷Zn of atom 70", "neighbours": "O at 1.96, 1.98 and 2.03 Å; nearest metal Ga at 2.77 Å", "from_the_defect_Å": 1.81, "in_the_perfect_film": "O at 1.88, 1.97, 1.98 and 2.02 Å; nearest metal Ga at 2.98 Å", "moved_from_there_Å": 0.09, "spin_in_s,_p_and_d": {"r²SCAN": "0.072 0.054 0.002", "LAK": "0.074 0.056 0.001", "HSE06": "0.076 0.056 0.003"}, "isotropic_coupling_MHz": {"r²SCAN": 327, "LAK": 322, "HSE06": 335}, "principal_values_MHz": {"r²SCAN": [317, 318, 346], "LAK": [311, 312, 343], "HSE06": [325, 326, 356]}}, {"nucleus": "¹⁷O of atom 152", "neighbours_(and_how_many_O_each_metal_has)": "Ga at 1.82 Å (3 O), Zn at 1.92 Å (4 O), In at 2.24 Å (6 O)", "from_the_defect_Å": 1.96, "in_the_perfect_film": "Ga at 1.85 Å (4 O), Ga at 1.88 Å (5 O), In at 2.20 Å (6 O)", "moved_from_there_Å": 1.06, "spin_in_s,_p_and_d": {"r²SCAN": "0.005 0.064 0.000", "LAK": "0.006 0.069 0.000", "HSE06": "0.006 0.063 0.000"}, "isotropic_coupling_MHz": {"r²SCAN": -48.5, "LAK": -50.9, "HSE06": -48.8}, "principal_values_MHz": {"r²SCAN": [-35.6, -35.8, -74.0], "LAK": [-38.1, -38.7, -76.0], "HSE06": [-35.6, -36.2, -74.7]}}, {"nucleus": "¹⁷O of atom 131", "neighbours_(and_how_many_O_each_metal_has)": "Ga at 1.82 Å (4 O), Zn at 2.03 Å (3 O), In at 2.12 Å (5 O)", "from_the_defect_Å": 3.04, "in_the_perfect_film": "Ga at 1.81 Å (4 O), Zn at 2.02 Å (4 O), In at 2.10 Å (5 O)", "moved_from_there_Å": 0.09, "spin_in_s,_p_and_d": {"r²SCAN": "0.009 0.057 0.000", "LAK": "0.009 0.058 0.000", "HSE06": "0.010 0.055 0.000"}, "isotropic_coupling_MHz": {"r²SCAN": -83, "LAK": -84, "HSE06": -84}, "principal_values_MHz": {"r²SCAN": [-72, -72, -105], "LAK": [-73, -74, -105], "HSE06": [-72, -72, -106]}}, {"nucleus": "¹¹⁵In of atom 16", "neighbours": "O at 2.06, 2.16, 2.18, 2.19, 2.24 and 2.28 Å; nearest metal Zn at 3.01 Å", "from_the_defect_Å": 4.04, "in_the_perfect_film": "O at 2.07, 2.19, 2.20, 2.20, 2.22 and 2.24 Å; nearest metal Ga at 3.00 Å", "moved_from_there_Å": 0.22, "spin_in_s,_p_and_d": {"r²SCAN": "0.003 0.002 0.001", "LAK": "0.003 0.002 0.001", "HSE06": "0.003 0.003 0.001"}, "isotropic_coupling_MHz": {"r²SCAN": 85.5, "LAK": 70.2, "HSE06": 74.4}, "principal_values_MHz": {"r²SCAN": [81.8, 82.4, 92.3], "LAK": [66.4, 66.9, 77.1], "HSE06": [70.5, 70.9, 81.7]}}, {"nucleus": "¹¹⁵In of atom 21", "neighbours": "O at 2.05, 2.06, 2.12, 2.16 and 2.20 Å; nearest metal Zn at 3.10 Å", "from_the_defect_Å": 5.12, "in_the_perfect_film": "O at 2.05, 2.07, 2.13, 2.14 and 2.20 Å; nearest metal Zn at 3.05 Å", "moved_from_there_Å": 0.04, "spin_in_s,_p_and_d": {"r²SCAN": "0.003 0.002 0.001", "LAK": "0.003 0.002 0.001", "HSE06": "0.003 0.002 0.001"}, "isotropic_coupling_MHz": {"r²SCAN": 99, "LAK": 81, "HSE06": 80}, "principal_values_MHz": {"r²SCAN": [96, 97, 104], "LAK": [78, 79, 86], "HSE06": [77, 78, 85]}}], "ESR_pattern's_standard_deviation_mT": {"whole": {"r²SCAN": 40.1, "LAK": 39.3, "HSE06": 42.2}, "without_the_nucleus_that_adds_most": {"r²SCAN": 15.5, "LAK": 12.3, "HSE06": 12.2}}, "run_times": ["r²SCAN single point with spin, and hyperfine couplings, in VASP (167 atoms): 4,689 s on 16 vCPUs (Intel Xeon).", "LAK single point with spin, and hyperfine couplings, in VASP (167 atoms): 1,723 s on 16 vCPUs (Intel Xeon).", "HSE06 single point with spin, and hyperfine couplings, in VASP (167 atoms): 4,334 s on 32 vCPUs (AMD EPYC)."]}